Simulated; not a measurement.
{"formula": "BeSO4", "space_group": "I-4", "property": "relaxed structure and ground state", "method": {"name": "PBE", "program": "VASP 6.6.1", "in_general": "The crystal is relaxed with density functional theory in VASP, a plane-wave PAW code, using PBE, a GGA functional, with spin. DFT starts from a learned potential's guess (PET-MAD or PET-OMat) where that lies near the starting structure, and from the starting structure too where the guess goes far. A few collinear magnetic orders are tried wherever a moment survives, and the relaxation keeps the starting symmetry unless such an order lowers it. All this is at 0 K, for perfectly ordered crystals, without zero-point energy, spin–orbit coupling, a Hubbard U or long-range dispersion forces. VASP gives the energies, forces and stresses, and our own optimiser moves the atoms and the cell, with the stress corrected for the finite cutoff."}, "values": {"volume_Å3_per_atom": 12.35, "density_g_per_cm3": 2.35, "formation_energy_eV_per_atom": -1.808, "band_gap_eV": 6.89, "least_direct_gap_eV": 7.0, "magnetic_order": "none"}, "structure": {"cell": {"a": 4.609, "c": 6.978}, "sites": [["Be", "2a", 0, 0, 0], ["S", "2c", 0, 0.5, 0.25], ["O", "8g", 0.128, 0.2664, 0.1301]], "relaxed_in": "PBE", "starting_structure": "a measured one from the Crystallography Open Database", "before_relaxation": {"space_group": "I-4", "cell": {"a": 4.49, "c": 6.9}, "sites": [["Be", "2a", 0, 0, 0], ["S", "2c", 0, 0.5, 0.25], ["O", "8g", 0.128, 0.266, 0.12]]}}, "measured": ["Measured at an unlisted temperature: a = 4.490 Å and c = 6.900 Å (Tschermaks Mineralogische und Petrographische Mitteilungen 5, 227, 1955; COD 1528540). The relaxed volume is 6.6% larger. In the measured cell, the relaxed fractional coordinates put every atom within 0.07 Å of its measured place."], "notes_on_the_results": {"notes": ["Relaxed BeSO₄: space group I-4, 6 atoms in the primitive cell, 12.35 Å³ per atom, 2.35 g/cm³", "Neighbours: Be has 4 O at 1.64 Å [BeO₄ tetrahedron]. S has 4 O at 1.49 Å. O has 1 S at 1.49 Å and 1 Be at 1.64 Å.", "Formation energy: −1.808 eV per atom, from hcp Be (space group P6_3/mmc), orthorhombic S₈ (space group Fddd) and O₂ molecules.", "Magnetism: no moments survive from a start with parallel spins.", "Band gap (PBE): 6.89 eV, indirect, from the zone-boundary point k = (0.5, 0, 0.5) to Γ. The least direct gap is 7.00 eV, at Γ. Here k is in the reciprocal axes of the conventional cell."]}, "run_times": {"this_calculation": ["VASP, PBE single point, 2 runs (6 atoms): 11 s (4×4×4 k-mesh, spin-polarised, light settings) and 14 s (300 k-points) on 16 vCPUs (AMD EPYC).", "The learned potential PET-OMat, finite-difference Hessian to precondition DFT's relaxation (6 atoms): 8 s on 4 vCPUs (AMD EPYC).", "VASP, PBE relaxation (6 atoms, 4×4×4 k-mesh, 4 steps): 28 s on 16 vCPUs (AMD EPYC).", "VASP, PBE single point with band energies (6 atoms, 5×5×5 k-mesh, bands at 184 k-points): 26 s on 16 vCPUs (AMD EPYC).", "Together these used 22 vCPU-minutes."]}}